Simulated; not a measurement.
{"what": "The passage of one Cd atom through monolayer 1H-WSe₂ with two neighbouring Se vacancies in the upper face.", "series": ["Metals through monolayer 1H-WSe₂ with two neighbouring Se vacancies in the upper face (the metal changes)", "Cd through openings in monolayer 1H-WSe₂ (the opening changes)"], "method": "Plane-wave PAW DFT in our DFT code, with a smooth cutoff about 450 eV, Gaussian smearing of 0.01 eV, a dipole correction and a search for lower electronic states at each minimum and top. Structures, and every value that names no other method, are from r²SCAN+rVV10 on Γ alone, at its own lattice constant. The values of HSE06+rVV10, rev-vdW-DF2, RPBE are single points at those structures, and not their own minima or saddles. HSE06's rVV10 has our DFT code's own fitted damping. RPBE has no dispersion. Each value under energies includes the change that r²SCAN+rVV10 gave on a Γ-centred 3×3 k-mesh. The periodic cell is neutral, with one guest, and the sheet free-standing, with no substrate, metal film or field. Energies are static, with no zero-point or thermal terms, and with collinear spin and no spin–orbit coupling.", "search": "The learned potential PET-MAD-S 1.6 proposed the structures: it dropped the atom on up to ten spots of each face (or of one, where they're alike) and put it at 16 random places in the sheet, all within 2.3 Å of the defect's middle, and relaxed 14 ways through, of which 2 had their minima relaxed in DFT. The minima and tops given here were then relaxed in r²SCAN+rVV10, with every atom free and the cell fixed, the tops by a climbing elastic band. The atom was also dropped into the widest channel in r²SCAN+rVV10 itself. The path is the lowest over all those hops, which may be joined through copies by symmetry. Hops that looked far lower than the highest weren't climbed. No path was tried on which the atom stays behind in place of one of the sheet's, so a lower route may exist.", "lab_check": "The barriers are unchecked, as we found no measured one for a metal's passage through a known opening. Against related measurements, mostly on supported sheets or bulk crystals, r²SCAN+rVV10 missed two of our marks. Taking a top under the free atom's energy plus 0.3 eV as passable, it gave 4 of 5 reported outcomes (3 of them inferred with DFT's help), but not the only one that was blocked, Au at bilayer silica. For K on graphene it gave a binding 46% (0.46 eV) stronger, and a height just over 7% lower, than those on graphite, against marks of 25% and 7%. It met our marks on 6 bond lengths in graphene's holes (1.2% off on average; 4 are EXAFS fits of N-doped carbon powders) and on adatoms' sites and magnetism (5 of 6 right, but not Co's site).", "known_errors": "The search can miss a lower path or minimum. A second one, with other random starts and twice the effort, moved 5 of 58 random cases' barriers by over 0.1 eV: one down by 0.4 eV (53%), and four up by 8 to 14%. Another learned potential led DFT to a barrier over 0.1 eV lower in 2 of 27 (by 4 to 5%), and to such a deeper minimum in 1 of 28 (by 7% of its binding). Cells about twice as large moved 10 barriers by 0.05 eV on average (1.5% of their mean, but 45% of the smallest), and their binding energies by up to 7%, though the cases that depend most on the k-mesh weren't among them. In 4 cases VASP, on the same structures, differed by up to 0.02 eV in the barrier (at most 8%) and up to 0.13 eV in the binding energy (29% of that one).", "definitions": "A minimum counts if the guest has pulled none of the sheet's atoms from its place and lies within 3.1 Å of the defect's axis, or else only where no other was found. A landing is the lowest such one that an atom dropped from that side relaxed into, which can lie within the sheet, or at which the proposed paths stopped at over 2.2 Å from the middle on that side, if the way from there has the same top. A barrier is the path's top over that landing, so it leaves out the energy to get away again afterwards. The binding energy is the free atom's and the empty sheet's, less that of the deepest minimum that counts, which needn't lie on the path. A height is over the sheet's middle plane, as that lies about the atom. The solid metal is hcp Cd.", "empty_sheet": {"cell": "W27Se52", "unstrained_lattice_constant_A": 3.299, "faces_are_alike": false, "widest_straight_channel_radius_to_the_nuclei_A": 1.67, "cell_moment_muB": {"r²SCAN+rVV10": 0.0, "HSE06+rVV10": 0.0, "rev-vdW-DF2": 0.0, "RPBE": 0.0}, "highest_filled_and_lowest_empty_level_from_the_upper_vacuum_eV": {"r²SCAN+rVV10": [-5.39, -4.25], "HSE06+rVV10": [-5.62, -4.1]}, "about": "This is the lowest form that was found from starts near the plain cut. One whose atoms have hopped to other sites could be lower.", "largest_move_as_the_opening_relaxed_A": 0.35}, "free_atom_moment_muB": {"r²SCAN+rVV10": 0.0, "HSE06+rVV10": 0.0, "rev-vdW-DF2": 0.0, "RPBE": 0.0}, "outcome": "In r²SCAN+rVV10 the cell's moment is 2 μB at the upper landing and 0 at the top, so the barrier assumes that the spin changes freely on the way.", "energies": {"barrier_from_above_eV": {"r²SCAN+rVV10": 4.12, "HSE06+rVV10": 4.4, "rev-vdW-DF2": 4.0, "RPBE": 4.03}, "barrier_from_below_eV": {"r²SCAN+rVV10": 3.84, "HSE06+rVV10": 3.88, "rev-vdW-DF2": 4.18, "RPBE": 4.6}, "binding_energy_eV": {"r²SCAN+rVV10": 0.51, "HSE06+rVV10": 0.75, "rev-vdW-DF2": -0.03, "RPBE": -0.72}, "top_over_the_free_atom_eV": {"r²SCAN+rVV10": 3.62, "HSE06+rVV10": 3.64, "rev-vdW-DF2": 4.03, "RPBE": 4.75}, "deepest_minimum_over_the_solid_metal_eV": {"r²SCAN+rVV10": 0.82}, "top_over_the_solid_metal_eV": {"r²SCAN+rVV10": 4.94}, "deepest_minimum_over_an_adatom_on_the_perfect_sheet_eV": {"r²SCAN+rVV10": -0.28, "HSE06+rVV10": -0.51, "rev-vdW-DF2": 0.19, "RPBE": 0.58}, "top_over_an_adatom_on_the_perfect_sheet_eV": {"r²SCAN+rVV10": 3.84, "HSE06+rVV10": 3.89, "rev-vdW-DF2": 4.19, "RPBE": 4.6}}, "agreement": {"barrier_from_above": "The 4 functionals span 0.40 eV (10% of r²SCAN+rVV10's value), and agree on the sign.", "binding_energy": "The 4 functionals span 1.47 eV (288% of r²SCAN+rVV10's value), and differ in sign.", "top_over_the_free_atom": "The 4 functionals span 1.13 eV (31% of r²SCAN+rVV10's value), and agree on the sign."}, "rates": {"about": "log₁₀ of the passages a second of an atom at the upper landing, by Arrhenius's law with an assumed, and not calculated, attempt frequency of 10¹³ per second. It leaves out getting away on the far side, and the atom's leaving by easier ways.", "at_100_C": {"r²SCAN+rVV10": -42.6, "HSE06+rVV10": -46.4, "rev-vdW-DF2": -41.0, "RPBE": -41.4, "spread_in_decades": 5.4}, "at_400_C": {"r²SCAN+rVV10": -17.8, "HSE06+rVV10": -19.9, "rev-vdW-DF2": -16.9, "RPBE": -17.2, "spread_in_decades": 3.0}}, "landing_from_above": {"height_A": 2.0, "nearest_neighbours_A": {"W": [2.82, 2.82, 2.85]}, "guest_hirshfeld_moment_muB": 0.18, "guest_bader_charge_e": 0.35, "largest_move_of_a_sheet_atom_A": 0.24, "cell_moment_muB": {"r²SCAN+rVV10": 2.0, "HSE06+rVV10": 2.0, "rev-vdW-DF2": 2.0, "RPBE": 2.0}, "highest_filled_and_lowest_empty_level_from_the_upper_vacuum_eV": {"r²SCAN+rVV10": [-4.69, -4.14], "HSE06+rVV10": [-4.96, -3.99]}}, "landing_from_below": {"height_A": -4.66, "nearest_neighbours_A": {"Se": [3.5, 3.54, 3.54]}, "guest_hirshfeld_moment_muB": 0.0, "guest_bader_charge_e": 0.07, "largest_move_of_a_sheet_atom_A": 0.02, "cell_moment_muB": {"r²SCAN+rVV10": 0.0, "HSE06+rVV10": 0.0, "rev-vdW-DF2": 0.0, "RPBE": 0.0}, "highest_filled_and_lowest_empty_level_from_the_upper_vacuum_eV": {"r²SCAN+rVV10": [-5.39, -4.25], "HSE06+rVV10": [-5.61, -4.1]}}, "top_of_the_path": {"height_A": -1.95, "nearest_neighbours_A": {"Se": [2.39, 2.42, 2.66], "W": [2.89]}, "guest_hirshfeld_moment_muB": 0.04, "guest_bader_charge_e": 0.57, "sheet_bonds_opened": ["Se–W from 2.49 to 4.34 Å", "Se–W from 2.51 to 3.78 Å"], "largest_move_of_a_sheet_atom_A": 1.03, "cell_moment_muB": {"r²SCAN+rVV10": 0.0, "HSE06+rVV10": 0.0, "rev-vdW-DF2": 0.0, "RPBE": 0.0}, "highest_filled_and_lowest_empty_level_from_the_upper_vacuum_eV": {"r²SCAN+rVV10": [-5.17, -4.74], "HSE06+rVV10": [-5.43, -4.66]}, "energy_of_bending_the_sheet_alone_eV": 5.78}, "path": {"about": "From above to below, in r²SCAN+rVV10, without the finer mesh. Energies count from the landing from above, and the images' include the smearing's entropy.", "steps": [{"minimum_eV": 0.0, "height_A": 2.0, "nearest_neighbours_A": {"W": [2.82, 2.82, 2.85]}}, {"hop": "climbed", "top_eV": 4.09, "images_height_A": [2.0, 1.56, 0.3, -0.85, -1.95, -2.9, -3.82, -4.84, -4.78], "images_eV": [0.0, 2.07, 3.47, 3.97, 4.09, 3.31, 0.67, 0.32, 0.31], "images_cell_moment_muB": [2.0, 0.0, 0.0, 0.0, 0.0, 0.0, 0.0, 0.0, 0.0]}, {"minimum_eV": 0.31, "height_A": -4.78, "nearest_neighbours_A": {"Se": [3.6, 3.63, 3.64]}}, {"hop": "not climbed, as it looked far lower than the highest"}, {"minimum_eV": 0.29, "height_A": -4.66, "nearest_neighbours_A": {"Se": [3.5, 3.54, 3.54]}}], "crosses_this_far_from_the_axis_A": 1.4}, "structures": {"about": "Cartesian positions in Å, from r²SCAN+rVV10, of the guest and of 24 of the sheet's atoms about its way.", "cell": [[14.846, 8.572, 0.0], [-14.846, 8.572, 0.0], [0.0, 0.0, 17.0]], "empty": ["W 2.30 -0.55 -0.15", "Se 3.95 -1.41 1.60", "Se 4.11 -1.41 -1.70", "Se -3.97 1.44 1.63", "Se -4.11 1.45 -1.69", "W -0.72 -0.41 -0.25", "Se 0.80 -1.45 -1.93", "W -2.35 2.32 -0.11", "Se -0.86 1.42 -1.93", "Se -2.41 4.18 1.62", "Se -2.49 4.28 -1.70", "W 0.68 2.27 -0.15", "Se 2.18 1.26 1.59", "Se 2.45 1.41 -1.73", "Se 0.75 4.13 1.60", "Se 0.83 4.26 -1.70", "W -2.40 -3.26 -0.02", "Se -0.74 -4.16 1.63", "Se -0.80 -4.28 -1.69", "W 0.84 -3.19 -0.11", "Se 2.41 -4.18 1.62", "W -4.03 -0.44 -0.02", "Se -2.20 -1.27 1.57", "Se -2.45 -1.41 -1.76"], "landing_from_above": ["Cd -0.80 1.26 1.93", "W 2.33 -0.53 -0.14", "Se 3.98 -1.42 1.59", "Se 4.12 -1.41 -1.71", "Se -4.07 1.43 1.68", "Se -4.14 1.43 -1.67", "W -0.67 -0.62 -0.17", "Se 0.85 -1.46 -1.95", "W -2.49 2.41 -0.04", "Se -0.84 1.39 -1.69", "Se -2.46 4.26 1.68", "Se -2.49 4.31 -1.69", "W 0.84 2.34 -0.10", "Se 2.35 1.29 1.63", "Se 2.50 1.41 -1.73", "Se 0.79 4.20 1.65", "Se 0.83 4.29 -1.69", "W -2.43 -3.30 -0.03", "Se -0.75 -4.18 1.61", "Se -0.81 -4.30 -1.71", "W 0.82 -3.21 -0.13", "Se 2.40 -4.18 1.60", "W -4.05 -0.46 0.02", "Se -2.29 -1.39 1.64", "Se -2.46 -1.42 -1.73"], "landing_from_below": ["Cd -1.01 -0.58 -4.85", "W 2.30 -0.54 -0.14", "Se 3.95 -1.41 1.60", "Se 4.11 -1.41 -1.70", "Se -3.97 1.44 1.62", "Se -4.11 1.45 -1.69", "W -0.72 -0.42 -0.27", "Se 0.81 -1.45 -1.94", "W -2.35 2.32 -0.12", "Se -0.85 1.42 -1.94", "Se -2.41 4.18 1.62", "Se -2.49 4.28 -1.70", "W 0.68 2.26 -0.14", "Se 2.18 1.26 1.59", "Se 2.45 1.42 -1.73", "Se 0.75 4.13 1.60", "Se 0.84 4.26 -1.70", "W -2.40 -3.27 -0.02", "Se -0.74 -4.16 1.63", "Se -0.80 -4.29 -1.69", "W 0.83 -3.19 -0.12", "Se 2.41 -4.18 1.62", "W -4.03 -0.44 -0.02", "Se -2.19 -1.27 1.56", "Se -2.46 -1.42 -1.77"], "top_of_the_path": ["Cd -1.27 -0.08 -2.17", "W 2.41 -0.49 -0.15", "Se 3.95 -1.40 1.63", "Se 4.20 -1.44 -1.70", "Se -3.83 1.44 1.43", "Se -4.12 1.45 -1.78", "W -0.10 -1.03 0.29", "Se 0.94 -1.54 -1.93", "W -2.27 2.50 -0.34", "Se -0.75 2.23 -2.50", "Se -2.38 4.17 1.53", "Se -2.56 4.49 -1.78", "W 0.64 2.46 -0.28", "Se 2.08 1.35 1.53", "Se 2.46 1.48 -1.76", "Se 0.72 4.18 1.56", "Se 0.93 4.47 -1.73", "W -2.46 -3.37 -0.07", "Se -0.79 -4.21 1.62", "Se -0.86 -4.39 -1.74", "W 0.81 -3.35 -0.16", "Se 2.40 -4.20 1.62", "W -4.10 -0.51 -0.15", "Se -2.28 -1.32 1.51", "Se -2.93 -1.83 -2.08"]}, "run_times": ["relaxation with r²SCAN+rVV10 in our DFT code (3 atoms): 8 s on 8 vCPUs (AMD EPYC).", "starting structures, relaxed by the learned potential PET-MAD-S 1.6 (79 atoms): 58 s on 4 vCPUs (AMD EPYC).", "r²SCAN+rVV10 relaxations in our DFT code, with searches for lower electronic states, 27 runs (79 to 80 atoms): 139 to 617 s each on 16 vCPUs (AMD EPYC, Intel Xeon).", "a search for resting places and paths, by the learned potential PET-MAD-S 1.6 (80 atoms): 950 s on 8 vCPUs (AMD EPYC).", "r²SCAN+rVV10 climbing elastic band in our DFT code, with a search for lower electronic states at its top, 2 runs (80 atoms): 2,875 to 3,573 s each on 16 vCPUs (AMD EPYC).", "single points in our DFT code, with searches for lower electronic states, by r²SCAN+rVV10, rev-vdW-DF2, RPBE, 5 runs (1 to 80 atoms): 18 to 2,563 s each on 16 vCPUs (AMD EPYC, AMD EPYC 9755, Intel Xeon).", "HSE06+rVV10 single point in our DFT code, started from r²SCAN+rVV10's, with searches for lower electronic states, 3 runs (80 atoms): 47 to 57 s each on one H100.", "single points in our DFT code, with searches for lower electronic states, by r²SCAN+rVV10 (79 atoms): 803 s on 16 vCPUs (AMD EPYC 9755).", "HSE06+rVV10 single point in our DFT code, started from r²SCAN+rVV10's, with searches for lower electronic states, 2 runs (1 to 79 atoms): 13 to 45 s each on one H200.", "r²SCAN+rVV10 relaxation of the solid metal in our DFT code (2 atoms): 8 s on 8 vCPUs (AMD EPYC)."]}